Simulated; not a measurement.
{"material": "amorphous Y₅₅Al₃₈Hf₇ oxide", "family": "amorphous high-κ oxides", "design": {"base": "Y", "second": "Al", "second_percent": 38, "third": "Hf", "third_percent": 7, "fourth": null, "fourth_percent": 0, "nitrogen": 0}, "nominal_atomic_percent": {"Al": 14.99, "Hf": 2.76, "O": 60.55, "Y": 21.7}, "method": "One cell of this glass, which learned potentials quenched from the melt and DFT then relaxed. One cell's values scatter about the glass's. Springs kept the hot anions from pairing. So fast a quench leaves more disorder than a real glass has, and the composition may really crystallise or unmix. VASP then calculated the cells in r²SCAN+rVV10 at one k-point, without spin. A cell counts as relaxed if no force is over 0.15 eV/Å. A learned potential proposes how the ions follow a strain or a field, and directions in which it slides are pinned. That can leave one cell's modulus a fifth too high. The moduli are Voigt's averages, an upper bound. Neighbours are counted within 1.32 times the cation's usual distance to its three nearest anions, and their means are over the cations. The mean bond length averages each kind of bond's median. The formation energy is from the elements' crystals and molecules, whose runs had their own cutoff and k-meshes, with no correction. The electrons' responses are plain r²SCAN's. The spectrum is of independent electrons on a finer mesh, with the empty bands raised by HSE06's shift. Tauc's line is fitted where α is 30,000 to 200,000 per cm, and no gap is given where it ends well below the cells' lowest transitions. The index is at 633 nm, from ε∞ in a finite field, with that spectrum's dispersion.", "check_against_measurements": {"summary": "Against measurements on dense films and bulk glasses of oxides and oxynitrides, this method's mean error, and its root-mean-square error in a change, were: density 1% low and 5% (45 cases); Young's modulus 18% low and 21% (29 cases); index 1% high and 3% (34 cases); dielectric constant κ 3% low and 37% (76 cases); Tauc gap 13% low and 23% (31 cases, and 1 with no value). Over amorphous materials of all sorts, they were 1% high and 2% for 50 bond lengths, and 1% high and 13% for 53 coordination numbers. No formation energy or thermal conductivity was compared.", "properties": {"density": {"bar": "met", "least_change_taken_as_resolved": "12%"}, "Young's modulus": {"bar": "missed, with an error in a change of 21% (23% among films), against a bar of 11% and 64% for predicting no change", "least_change_taken_as_resolved": "26%"}, "refractive index": {"bar": "missed, with an error in a change of 4.1% among films, against a bar of 3.5% and 19% for predicting no change", "least_change_taken_as_resolved": "7%"}, "dielectric constant κ": {"bar": "missed, with an error in a change of 37% (45% among films), against a bar of 15% and 90% for predicting no change", "least_change_taken_as_resolved": "57%"}, "Tauc gap": {"bar": "missed, with an error in a change of 23%, against a bar of 9% and 39% for predicting no change", "least_change_taken_as_resolved": "26%"}, "mean bond length": {"bar": "missed, with an error in a change of 2.7% among films, against a bar of 2% and 22% for predicting no change", "least_change_taken_as_resolved": "4%"}, "mean coordination number": {"bar": "missed, with an error in a change of 13% (15% among films), against a bar of 10% and 69% for predicting no change", "least_change_taken_as_resolved": "17%"}}}, "atoms_in_the_cell": {"Al": 15, "Hf": 3, "O": 60, "Y": 21}, "density_g_per_cm3": 5.071, "youngs_modulus_gpa": 150.798, "mean_coordination": 5.795, "mean_bond_length_angstrom": 2.159, "formation_energy_ev_per_atom": -3.634, "bulk_modulus_gpa": 107.202, "shear_modulus_gpa": 59.578, "failures": [], "structure_from_the_learned_potential": {"cubic_cell_side_angstrom": 10.761, "positions_angstrom": {"Al": [[6.975, 8.972, 5.156], [9.43, 3.318, 0.529], [6.003, 3.291, 7.174], [7.923, 0.694, 7.093], [1.411, 3.772, 5.297], [10.442, 0.837, 2.198], [6.924, 1.522, 1.585], [4.132, 2.518, 2.341], [5.317, 10.134, 7.036], [2.036, 4.78, 8.516], [5.039, 7.001, 3.551], [7.084, 1.429, 9.584], [7.896, 5.297, 6.024], [9.628, 9.03, 3.099], [4.327, 4.438, 4.829]], "Hf": [[1.845, 0.466, 4.132], [4.972, 6.8, 0.291], [4.626, 10.003, 2.6]], "O": [[6.771, 0.31, 0.183], [5.991, 8.487, 6.629], [3.72, 1.334, 9.504], [5.445, 2.504, 1.196], [0.77, 6.525, 1.798], [7.177, 2.301, 6.323], [7.993, 4.894, 4.3], [8.542, 8.683, 10.202], [9.074, 4.825, 1.409], [8.902, 6.361, 9.0], [5.891, 6.351, 2.181], [10.616, 1.13, 3.906], [1.286, 0.189, 1.947], [6.174, 5.077, 10.692], [10.529, 2.087, 0.999], [3.803, 9.685, 8.069], [9.745, 3.838, 9.666], [3.334, 7.07, 3.007], [3.799, 4.955, 8.422], [6.87, 10.654, 5.724], [9.172, 4.266, 6.77], [2.762, 3.019, 1.427], [2.654, 4.658, 4.436], [6.162, 2.855, 8.876], [0.105, 8.563, 7.718], [1.146, 4.359, 6.98], [3.537, 10.555, 1.016], [7.803, 2.61, 0.304], [5.026, 6.037, 5.04], [4.684, 3.269, 6.063], [4.393, 0.482, 6.052], [6.315, 0.174, 8.326], [5.436, 8.746, 1.124], [1.642, 10.185, 5.863], [1.843, 3.28, 9.394], [0.861, 0.742, 8.804], [4.99, 3.662, 3.407], [6.305, 0.278, 2.773], [0.232, 6.773, 5.101], [8.618, 9.801, 7.483], [6.573, 4.979, 7.223], [8.324, 6.947, 6.373], [0.586, 8.784, 10.54], [9.575, 1.192, 6.36], [1.074, 6.182, 9.06], [5.768, 8.58, 3.889], [8.602, 9.022, 4.501], [8.634, 1.329, 8.755], [2.786, 7.237, 6.853], [7.683, 2.396, 3.01], [9.074, 7.687, 2.106], [3.6, 5.392, 0.504], [0.061, 3.999, 4.161], [9.2, 10.393, 2.006], [1.887, 2.074, 5.53], [3.322, 8.078, 10.563], [5.713, 7.435, 9.231], [2.999, 9.529, 3.63], [3.805, 1.178, 3.415], [0.48, 9.129, 3.701]], "Y": [[6.879, 4.399, 2.092], [7.717, 4.591, 9.268], [2.349, 5.158, 2.199], [10.442, 6.259, 7.188], [10.116, 6.894, 0.041], [9.984, 10.076, 9.244], [7.546, 9.161, 1.23], [2.736, 0.907, 7.4], [2.085, 7.879, 4.906], [4.722, 10.092, 10.029], [2.065, 8.195, 8.725], [1.923, 8.74, 1.533], [10.21, 9.798, 5.927], [1.888, 1.46, 0.057], [7.646, 8.005, 8.248], [10.47, 2.646, 8.052], [4.286, 3.553, 10.141], [5.746, 1.547, 4.724], [4.781, 6.581, 7.281], [9.876, 5.89, 3.41], [9.113, 2.695, 4.737]]}}, "structure_relaxed_by_dft": {"cubic_cell_side_angstrom": 10.725, "positions_angstrom": {"Al": [[7.075, 8.724, 5.26], [9.412, 3.325, 0.491], [5.988, 3.28, 7.113], [7.9, 0.668, 7.083], [1.398, 3.78, 5.289], [10.436, 0.88, 2.2], [6.931, 1.488, 1.583], [4.114, 2.496, 2.315], [5.295, 10.098, 6.999], [2.012, 4.731, 8.489], [5.101, 6.979, 3.521], [7.058, 1.419, 9.561], [7.765, 5.401, 5.906], [9.668, 9.046, 3.094], [4.298, 4.452, 4.786]], "Hf": [[1.862, 0.452, 4.142], [4.933, 6.771, 0.311], [4.628, 9.944, 2.611]], "O": [[6.783, 0.283, 0.188], [5.858, 8.443, 6.669], [3.743, 1.333, 9.494], [5.442, 2.45, 1.198], [0.796, 6.484, 1.806], [7.177, 2.262, 6.31], [7.916, 4.913, 4.209], [8.461, 8.589, 10.237], [9.06, 4.842, 1.356], [8.835, 6.369, 8.854], [5.965, 6.366, 2.138], [10.59, 1.148, 3.911], [1.317, 0.22, 1.981], [6.139, 5.044, 10.626], [10.515, 2.098, 0.967], [3.76, 9.669, 8.06], [9.708, 3.864, 9.59], [3.408, 7.056, 2.924], [3.77, 4.877, 8.363], [6.848, 10.516, 5.763], [9.081, 4.416, 6.648], [2.744, 2.984, 1.396], [2.611, 4.771, 4.509], [6.147, 2.836, 8.817], [0.053, 8.496, 7.751], [1.09, 4.34, 6.965], [3.53, 10.507, 1.028], [7.787, 2.605, 0.311], [5.03, 6.035, 5.02], [4.722, 3.245, 5.946], [4.375, 0.501, 6.038], [6.297, 0.155, 8.318], [5.404, 8.709, 1.123], [1.647, 10.148, 5.88], [1.798, 3.188, 9.29], [0.857, 0.665, 8.805], [4.83, 3.813, 3.256], [6.335, 0.222, 2.748], [0.157, 6.825, 5.104], [8.598, 9.76, 7.502], [6.525, 4.982, 7.169], [7.966, 7.143, 6.104], [0.567, 8.74, 10.545], [9.559, 1.203, 6.364], [1.064, 6.136, 9.053], [5.858, 8.525, 3.887], [8.633, 9.123, 4.466], [8.612, 1.326, 8.745], [2.71, 7.182, 6.852], [7.63, 2.381, 3.034], [9.103, 7.677, 2.139], [3.563, 5.354, 0.473], [0.066, 4.0, 4.142], [9.234, 10.37, 1.948], [1.894, 2.09, 5.514], [3.288, 8.039, 10.541], [5.637, 7.414, 9.224], [3.037, 9.481, 3.683], [3.838, 1.168, 3.411], [0.562, 9.11, 3.674]], "Y": [[6.855, 4.374, 2.053], [7.681, 4.582, 9.18], [2.382, 5.11, 2.209], [10.427, 6.239, 7.183], [10.07, 6.835, 0.035], [9.904, 10.024, 9.303], [7.51, 9.089, 1.359], [2.738, 0.918, 7.404], [2.1, 7.793, 4.877], [4.731, 10.03, 10.004], [2.033, 8.2, 8.713], [1.92, 8.683, 1.547], [10.202, 9.757, 5.948], [1.911, 1.396, 0.071], [7.541, 8.019, 8.275], [10.477, 2.576, 8.058], [4.289, 3.523, 10.1], [5.801, 1.445, 4.708], [4.725, 6.557, 7.259], [9.837, 5.885, 3.383], [9.076, 2.722, 4.751]]}}, "run_times": ["melt and quench on the learned potential PET-MAD-S 1.6 (with VASP's single points, to correct its pressure), 6 runs (99 to 101 atoms): 6,534 to 8,631 s each on 4 vCPUs (AMD EPYC).", "r²SCAN+rVV10 relaxation in VASP, 6 runs (99 to 101 atoms): 526 to 882 s each on 16 vCPUs (AMD EPYC).", "r²SCAN response to a field in VASP, 4 runs (99 to 101 atoms): 889 to 2,184 s each on 16 vCPUs (AMD EPYC, Intel Xeon).", "r²SCAN+rVV10 force constants in VASP, 4 runs (99 to 101 atoms): 491 to 689 s each on 16 vCPUs (AMD EPYC, Intel Xeon).", "r²SCAN+rVV10 elastic constants in VASP, 6 runs (99 to 101 atoms): 767 to 2,277 s each on 16 vCPUs (AMD EPYC, Intel Xeon).", "HSE06 levels in VASP, 4 runs (99 to 101 atoms): 260 to 419 s each on 16 vCPUs (AMD EPYC, Intel Xeon).", "r²SCAN optical spectrum in VASP, 4 runs (99 to 101 atoms): 702 to 1,062 s each on 16 vCPUs (AMD EPYC, Intel Xeon)."]}